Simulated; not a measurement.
{"formula": "CaAgSn2Te4", "space_group": "P2/m", "property": "electric field gradients and quadrupole couplings", "method": {"name": "r²SCAN+rVV10", "program": "dft", "known_error": "In our tests on 74 crystals, 83 quadrupole couplings of various elements lay typically 10% from the measured ones, and within 25% four times in five, though small ones can be far off."}, "notes": ["The gradients are for atoms at rest. Vzz is the tensor's principal value of largest size. A coupling is the size of eQVzz/h, for the isotope's tabulated quadrupole moment Q (Stone, IAEA, INDC(NDS)-0833, 2021). A site's number counts its element's sites in the structure's order.", "Spin–orbit coupling is left out, which can move the gradients at and beside Sn and Te. In our tests it moved some heavy elements' by next to nothing, and Bi's in Bi₂Se₃ by over half."], "caution": "Some of these results are doubtful; see the notes after them.", "values": {"sites": {"Ag": {"Vzz_1e21_V_per_m2": 0.91, "asymmetry": 0.21}, "Ca": {"Vzz_1e21_V_per_m2": 0.26, "asymmetry": 1.0, "isotope": "43Ca", "quadrupole_coupling_size_MHz": 0.259, "highest_NQR_line_MHz": 0.05}, "Sn1": {"Vzz_1e21_V_per_m2": 1.56, "asymmetry": 0.27}, "Sn2": {"Vzz_1e21_V_per_m2": 1.95, "asymmetry": 0.31}, "Te1": {"Vzz_1e21_V_per_m2": 14.7, "asymmetry": 0.35}, "Te2": {"Vzz_1e21_V_per_m2": -16.2, "asymmetry": 0.32}}}, "structure": {"cell": {"a": 7.542, "b": 4.354, "c": 7.708, "beta": 109.47}, "sites": [["Ag", "1a", 0, 0, 0], ["Ca", "1e", 0.5, 0.5, 0], ["Sn", "1f", 0, 0.5, 0.5], ["Sn", "1g", 0.5, 0, 0.5], ["Te", "2m", 0.2477, 0, 0.7518], ["Te", "2n", 0.2416, 0.5, 0.2438]], "relaxed_in": "r²SCAN+rVV10", "starting_structure": "a calculated one from the Alexandria database"}, "ground_state": {"method": "r²SCAN+rVV10", "program": "dft", "energy_above_hull_meV_per_atom": 66, "magnetic_order": "none"}, "notes_on_the_results": {"notes": ["At Ag, Sn1, Sn2, Te1 and Te2, a coarser mesh of k-points may change the gradient by up to a quarter, or by 0.04 × 10²¹ V/m² where it is small.", "Where the asymmetry is near 1, Vzz's sign and axis say little."]}, "run_times": {"this_property": ["r²SCAN+rVV10 single point with electric field gradients, 2 runs (8 atoms): 18 s (840 k-points) and 37 s (1,760 k-points) on 16 vCPUs (AMD EPYC)."]}}